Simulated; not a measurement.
{"material": "amorphous In₄₁Si₂₄Sn₂₃Mg₁₂ oxide", "nominal_atomic_percent": {"In": 15.33, "Mg": 4.49, "O": 62.62, "Si": 8.97, "Sn": 8.6}, "how_its_cells_were_made": "The learned potential PET-MAD-S 1.6 cooled 6 melts of about 100 atoms (starting temperature 3700 to 4100 K) at 82 to 91 K/ps, with its pressure corrected to DFT's, to 45% of their starting temperature, and then to 300 K in a few ps. VASP, in r²SCAN+rVV10 without spin, then relaxed each glass's atoms and volume at 0 K. Springs kept the hot anions from pairing. So fast a quench leaves more disorder than a real glass has, and the composition may really crystallise or unmix.", "cell": "Number 1 of 6. One cell's values scatter about the glass's.", "atoms_in_the_cell": {"In": 16, "Mg": 4, "O": 64, "Si": 9, "Sn": 9}, "structure": {"method": "A learned potential's quench, last relaxed in r²SCAN+rVV10 by our DFT code.", "cubic_cell_side_angstrom": 11.01, "positions_angstrom": {"In": [[10.58, 0.34, 8.46], [0.26, 9.04, 1.25], [8.65, 8.5, 9.8], [4.62, 1.52, 4.81], [3.24, 5.28, 1.66], [3.68, 8.53, 0.59], [5.73, 6.22, 3.45], [0.24, 6.23, 4.04], [6.05, 5.41, 10.71], [1.35, 8.91, 8.96], [7.97, 2.12, 8.43], [0.83, 3.3, 3.21], [6.28, 6.87, 6.71], [6.42, 2.62, 1.98], [2.12, 1.68, 7.21], [10.32, 3.4, 6.13]], "Mg": [[8.42, 6.77, 1.33], [4.0, 9.73, 5.89], [1.03, 5.66, 7.39], [6.18, 0.24, 10.81]], "O": [[9.52, 5.97, 2.74], [7.5, 4.96, 4.16], [2.72, 9.17, 4.45], [2.21, 4.04, 0.32], [6.33, 7.84, 4.62], [10.39, 4.63, 7.83], [3.17, 10.23, 1.87], [8.12, 6.45, 10.35], [7.44, 5.24, 7.22], [1.13, 7.77, 2.85], [7.87, 3.82, 9.83], [9.31, 7.18, 8.14], [8.26, 3.85, 1.84], [1.57, 10.86, 8.26], [3.79, 7.47, 2.55], [4.6, 4.41, 9.32], [1.52, 5.73, 9.43], [0.5, 10.33, 2.89], [5.21, 10.42, 4.48], [0.74, 7.66, 7.33], [5.61, 6.86, 8.92], [9.85, 3.75, 4.07], [0.11, 1.7, 6.86], [5.75, 2.08, 6.69], [4.76, 8.21, 6.77], [4.16, 4.79, 3.43], [3.23, 2.92, 5.65], [8.53, 0.23, 7.67], [9.29, 8.47, 1.11], [1.37, 5.09, 2.63], [8.33, 2.85, 6.5], [10.56, 4.32, 10.65], [3.79, 1.84, 8.49], [5.32, 5.23, 5.66], [3.27, 1.45, 3.0], [2.96, 5.52, 7.22], [10.29, 10.98, 0.96], [4.95, 9.7, 10.41], [7.6, 9.98, 10.76], [7.26, 8.91, 7.91], [4.0, 6.44, 0.06], [6.2, 2.62, 4.07], [2.49, 6.66, 4.75], [9.67, 1.82, 9.59], [7.06, 9.5, 2.74], [0.57, 1.42, 3.85], [6.56, 6.24, 1.58], [10.42, 9.5, 9.47], [2.92, 0.39, 5.63], [7.77, 1.48, 0.76], [3.17, 1.31, 0.24], [1.68, 3.09, 9.15], [10.71, 2.26, 1.71], [6.19, 1.37, 9.21], [7.53, 10.01, 5.43], [1.7, 8.49, 11.01], [9.07, 0.49, 3.1], [10.01, 6.78, 5.58], [3.27, 8.13, 8.94], [5.04, 3.69, 0.77], [5.39, 0.79, 1.54], [1.02, 4.58, 5.41], [4.92, 10.7, 7.53], [9.66, 9.22, 6.65]], "Si": [[8.18, 9.88, 6.88], [5.18, 1.23, 7.96], [1.08, 4.29, 10.1], [3.78, 0.69, 1.59], [10.2, 7.71, 6.86], [6.53, 9.48, 4.26], [2.58, 7.8, 3.61], [8.78, 4.61, 3.21], [10.57, 0.73, 2.51]], "Sn": [[2.09, 10.97, 3.85], [5.15, 8.91, 8.6], [3.58, 2.94, 10.22], [8.8, 5.32, 8.77], [6.77, 3.79, 5.71], [3.57, 6.14, 9.01], [9.31, 2.78, 0.29], [3.24, 4.87, 5.35], [8.39, 10.39, 1.53]]}}, "density": {"method": "The volume that VASP's r²SCAN+rVV10 gave after the learned potential's quench.", "known_error": "It was 4% from the measured density (root mean square) in 45 oxide glasses and dense films.", "g_per_cm3": 5.33}, "thermal_conductivity": {"method": "Calculated by the harmonic theory of Allen and Feldman, in r²SCAN+rVV10 without spin, by our plane-wave PAW DFT code. That relaxed the cell's atoms again at its volume, to 0.003 eV/Å, and found its force constants by perturbation theory, at 500 eV and Γ. They were interpolated to 4×4×4 wavevectors, with the long-ranged forces of the Born charges. A mode's diffusivity sums its couplings to the others by the heat flux, and we gave that sum's delta function a Gaussian's standard deviation of 1.1 meV, which is four spacings of the lower half of the modes. The modes have Bose–Einstein statistics, and the structure is frozen at every temperature. Anharmonicity, the long free paths of sound waves, any electrons' heat and a film's interfaces are left out.", "known_error": "It usually reads low, and it failed its check on films. For about 55 bulk oxide glasses at room temperature, it gave a median 0.8 of the measured value, and 0.65 to 1.1 for eight in ten. About a quarter of those were measured as diffusivities, which we multiplied by our own heat capacities. For 19 oxide and nitride films the median was 0.8 too, but that range was 0.5 to 1.6, and it predicted the changes between one laboratory's films no better than assuming none. In–Zn and In–Ga–Zn oxides read 0.45 to 0.75, and no oxide of Hf or Zr could be checked. Other temperatures are nearly unchecked, and the cold values can be much lower still, as Si₃N₄'s was at 100 K.", "at_300_k_w_per_m_k": 0.673, "along_x_y_and_z_at_300_k_w_per_m_k": [0.673, 0.647, 0.698], "by_temperature_w_per_m_k": {"100 K": 0.38, "150 K": 0.5, "200 K": 0.58, "250 K": 0.634, "300 K": 0.673, "400 K": 0.721, "500 K": 0.747, "600 K": 0.764}}, "dielectric_response": {"method": "Perturbation theory in r²SCAN+rVV10 by our DFT code, on a shifted 2×2×2 mesh, with the ions' part from the harmonic modes at Γ. One soft mode can dominate that part in a cell.", "known_error": "These weren't themselves checked against measurements. In 356 oxide cells both constants were a median 2% above those of a method in VASP, whose static constant erred by about 25% against measured oxides. That one was 1.6 to 1.8 times too high for five of nine films with much La or Zr, and only 0.4 to 0.6 of the four highest measured constants, those of Nb₂O₅, SrTa₂O₆, LaLuO₃ and a bismuth borate.", "electronic_dielectric_constant": 3.56, "static_dielectric_constant": 13.6, "mean_born_charges_e": {"In": 3.22, "Mg": 2.08, "O": -1.95, "Si": 3.27, "Sn": 3.96}}, "run_times": ["r²SCAN+rVV10 relaxation, perturbation theory with a field and Allen–Feldman sums in our DFT code (102 atoms): 639 s on 16 vCPUs (AMD EPYC)."]}